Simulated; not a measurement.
{"formula": "Sb4As2Se3", "space_group": "C2/m", "property": "Seebeck coefficient against doping and temperature", "of": {"carriers": "electrons"}, "method": {"name": "Boltzmann equation at a constant relaxation time, on r²SCAN's bands with spin–orbit coupling and without rVV10", "program": "The DFT code and BoltzTraP2 26.3.1", "known_error": "In our tests on six undoped semimetals at 300 K, it had the wrong sign in four, and missed the measured coefficients by 9 to 177 μV/K. In later tests with the DFT code on ScAs and WSi₂, whose bands overlap by over 1 eV, it had the right signs, and missed their small coefficients by up to 7 μV/K. In our tests on 18 doped crystals with gaps under 1 eV in r²SCAN, it missed 76 measured coefficients by 24 μV/K in the median, and nine in ten by under 100."}, "notes": ["BoltzTraP2 interpolated the bands from 777 k-points that symmetry leaves distinct, and misses further points near the edges by about 22 meV.", "Each mass is that of one parabolic band with as many electrons and the same conductivity or Seebeck coefficient. Those are of the electrons alone, and count the undoped crystal's own among them.", "The values without an axis are for grains of all orientations side by side. In so low a symmetry the axes are the conductivity's principal ones, which are found anew at each doping and temperature.", "While one sign of carrier conducts, the coefficient depends on how the relaxation time changes with energy, and not on its length. The second set of values has scattering in proportion to the density of states, which in doped crystals missed measurements by more, nearly always falling short, and sometimes had the wrong sign. Among undoped semimetals it had the measured sign in CoSi, NbP, NbAs, TaAs and ScAs, but on r²SCAN's bands not in Fe₂VAl.", "The highest power factor is sought among the dopings of 10¹⁷ to 10²¹ per cm³ that give the coefficient the carriers' own sign, and leave the Fermi level within 0.5 eV of the overlap.", "Doping only moves the Fermi level in the static crystal's bands, which is crude at 10²¹ per cm³. Phonon drag and polarons are left out, and whether the crystal can be so doped or so heated isn't calculated."], "caution": "Some of these results are doubtful; see the notes after them.", "structure": {"cell": {"a": 14.017, "b": 3.977, "c": 10.52, "beta": 121.88}, "sites": [["Sb", "4i", 0.184, 0, 0.32], ["Sb", "4i", 0.3969, 0, 0.1053], ["As", "4i", 0.4042, 0, 0.5988], ["Se", "2a", 0, 0, 0], ["Se", "4i", 0.1896, 0, 0.8053]], "relaxed_in": "r²SCAN+rVV10", "starting_structure": "a calculated one from the Alexandria database"}, "values": {"seebeck_coefficient_microvolt_per_K": null}, "ground_state": {"method": "r²SCAN+rVV10", "program": "dft", "energy_above_hull_meV_per_atom": 76, "magnetic_order": "none"}, "notes_on_the_results": {"notes": ["The interpolation misses further points near the edges by about 22 meV, which is more than our check allows. So the figures are only a guide, and aren't counted as this crystal's values.", "The undoped crystal's own electrons and holes change the coefficient by 10 μV/K or more up to 10¹⁹ per cm³ at 300 K, up to 10²⁰ at 600 K and up to 10²⁰ at 900 K, and the second set's often at heavier doping and lower temperature too. Those values hang on the overlap, and on giving electrons and holes the same relaxation time. r²SCAN can close a real gap.", "The bands have an overlap of 0.07 eV, against a gap or overlap of under 0.05 eV without spin–orbit coupling. A narrow gap or an overlap can change much with the method, and these results with it.", "Within 0.3 eV of their bottom, the conduction bands have minima at the zone-boundary point k = (1, 0, −0.5) (one valley), at the zone-boundary point k = (1, 0, 0) (one valley, 0.03 eV higher), at a point near k = (1, 0.31, 0) (2 valleys, 0.03 eV higher) and at a point near k = (0.4, 0.38, −0.59) (4 valleys, 0.06 eV higher). Here k is in the reciprocal axes of the conventional cell. Valleys with a barrier of under 15 meV between them count as one.", "If the real crystal has a gap, even HSE06 may leave it too narrow or closed, since the structure was relaxed without one, which can move the bonds that set it.", "The undoped values hang on the overlap, and the coefficient above all on the assumption that electrons and holes have the same relaxation time.", "The remaining notes are on the crystal's structure and ground state.", "The crystal's relaxation moved far from the starting structure.", "The ground state's bands, in r²SCAN+rVV10, touch or overlap only slightly, and that functional can close a real gap."]}, "run_times": {"this_property": ["r²SCAN single point, 2 runs (9 atoms): 7 s (48 k-points) and 19 s (160 k-points) on 4 vCPUs.", "r²SCAN single point (9 atoms, 400 k-points): 10 s on 16 vCPUs (Intel Xeon).", "r²SCAN single point with band energies (9 atoms, 200 k-points, bands at 241 k-points): 10 s on 16 vCPUs (AMD EPYC).", "r²SCAN single point with band energies, 2 runs (9 atoms, 200 k-points): 23 s (bands at 33 k-points) and 31 s (bands at 65 k-points) on 4 vCPUs (Intel Xeon 6975P-C).", "r²SCAN+SOC single point with band energies, 4 runs (9 atoms, 225 k-points): from 34 s (bands at 51 k-points) to 96 s (bands at 262 k-points) on 16 vCPUs (AMD EPYC), summing to 5.0 min.", "BoltzTraP2, band interpolation and Boltzmann transport (9 atoms, 8 bands, 777 irreducible k-points): 33 s on 4 vCPUs (AMD EPYC).", "BoltzTraP2, band interpolation and search for valleys (9 atoms, 8 bands, 777 irreducible k-points): 28 s on 4 vCPUs (AMD EPYC).", "Together these used 94 vCPU-minutes."]}}